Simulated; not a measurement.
{"formula": "C2H6N4O4PRb", "space_group": "Fdd2", "property": "infrared spectrum", "method": {"name": "r²SCAN+rVV10, from the harmonic vibrations at Γ and the Born charges, with the response to a field in r²SCAN", "program": "dft", "known_error": "In our tests of r²SCAN on 200 measured infrared and Raman lines of 41 crystals, half of the frequencies were within 1.6% and nine in ten within 7%, soft ones worst, but no intensity was compared with a measurement."}, "notes": ["By symmetry, the optical modes are 26A2, seen in Raman spectra alone; and 25A1 + 27B1 + 27B2, seen in both Raman and infrared spectra.", "Only a few kinds of bond are examined in naming a mode's motion, so it may also stretch others.", "The lines are at their harmonic, transverse frequencies. Stability away from Γ wasn't calculated. Intensities are areas, averaged over directions and for a mole of the formula as it's written. A relative one has the largest as 100, and is null where symmetry forbids the line. Brackets give the direction of the field that is absorbed. Only the main shares of the kinetic energy are given.", "Harmonic stretches of bonds to H lie several per cent above the real ones.", "The remaining notes are on the crystal's structure and ground state.", "The gap in r²SCAN+rVV10 is typically 20 to 30% too narrow, by our tests."], "structure": {"cell": {"a": 10.609, "b": 12.538, "c": 11.061}, "sites": [["Rb", "8a", 0, 0, -0.0008], ["C", "16b", 0.0845, 0.1375, 0.7157], ["P", "8a", 0, 0, 0.3196], ["O", "16b", 0.0129, 0.3608, 0.2801], ["O", "16b", 0.0295, 0.1008, 0.253], ["N", "16b", 0.0984, 0.2978, 0.9512], ["N", "16b", 0.1247, 0.229, 0.6607], ["H", "16b", 0.0312, 0.2929, 0.8866], ["H", "16b", 0.0715, 0.2941, 0.6839], ["H", "16b", 0.1113, 0.4792, 0.2317]], "relaxed_in": "r²SCAN+rVV10", "starting_structure": "a calculated one from the Materials Project"}, "values": {"infrared_active_lines": 79, "strongest_line_cm-1": 3298, "its_intensity_km_per_mol": 1903, "total_intensity_km_per_mol": 13141, "highest_polar_longitudinal_frequency_cm-1": 3564, "lines": [{"frequency_cm-1": 67, "symmetry": "B2 (∥ b)", "relative_intensity": 0, "raman_active": true, "kinetic_energy": "Rb 48%, N 20%, O 16%"}, {"frequency_cm-1": 69, "symmetry": "B1 (∥ a)", "relative_intensity": 0, "raman_active": true, "kinetic_energy": "Rb 85%"}, {"frequency_cm-1": 82, "symmetry": "B2 (∥ b)", "relative_intensity": 0, "raman_active": true, "kinetic_energy": "Rb 90%"}, {"frequency_cm-1": 82, "symmetry": "A2", "relative_intensity": null, "raman_active": true, "kinetic_energy": "Rb 98%"}, {"frequency_cm-1": 84, "symmetry": "B1 (∥ a)", "relative_intensity": 0, "raman_active": true, "kinetic_energy": "O 50%, Rb 25%", "motion": "turns C₂H₆PO₄N₄ groups"}, {"frequency_cm-1": 97, "symmetry": "A1 (∥ c)", "relative_intensity": 1, "raman_active": true, "kinetic_energy": "Rb 65%, N 16%"}, {"frequency_cm-1": 101, "symmetry": "B1 (∥ a)", "relative_intensity": 0, "raman_active": true, "kinetic_energy": "Rb 38%, N 24%, O 20%"}, {"frequency_cm-1": 104, "symmetry": "B2 (∥ b)", "relative_intensity": 0, "raman_active": true, "kinetic_energy": "O 39%, N 27%, P 18%", "motion": "turns C₂H₆PO₄N₄ groups"}, {"frequency_cm-1": 113, "symmetry": "A2", "relative_intensity": null, "raman_active": true, "kinetic_energy": "N 41%, O 33%, P 17%"}, {"frequency_cm-1": 115, "symmetry": "B2 (∥ b)", "relative_intensity": 0, "raman_active": true, "kinetic_energy": "N 41%, Rb 20%, O 18%"}, {"frequency_cm-1": 121, "symmetry": "B1 (∥ a)", "relative_intensity": 0, "raman_active": true, "kinetic_energy": "N 44%, O 27%"}, {"frequency_cm-1": 134, "symmetry": "B1 (∥ a)", "relative_intensity": 0, "raman_active": true, "kinetic_energy": "O 39%, N 31%"}, {"frequency_cm-1": 140, "symmetry": "A2", "relative_intensity": null, "raman_active": true, "kinetic_energy": "N 52%, O 26%"}, {"frequency_cm-1": 144, "symmetry": "B2 (∥ b)", "relative_intensity": 0, "raman_active": true, "kinetic_energy": "O 67%", "motion": "turns C₂H₆PO₄N₄ groups"}, {"frequency_cm-1": 145, "symmetry": "A1 (∥ c)", "relative_intensity": 0, "raman_active": true, "kinetic_energy": "O 40%, N 40%, C 16%", "motion": "turns C₂H₆PO₄N₄ groups"}, {"frequency_cm-1": 148, "symmetry": "B2 (∥ b)", "relative_intensity": 0, "raman_active": true, "kinetic_energy": "N 85%", "motion": "bends C₂H₆PO₄N₄ groups"}, {"frequency_cm-1": 154, "symmetry": "A1 (∥ c)", "relative_intensity": 0, "raman_active": true, "kinetic_energy": "O 66%", "motion": "bends C₂H₆PO₄N₄ groups"}, {"frequency_cm-1": 154, "symmetry": "A2", "relative_intensity": null, "raman_active": true, "kinetic_energy": "N 46%, O 40%", "motion": "bends C₂H₆PO₄N₄ groups"}, {"frequency_cm-1": 158, "symmetry": "B1 (∥ a)", "relative_intensity": 0, "raman_active": true, "kinetic_energy": "N 62%, O 27%", "motion": "bends C₂H₆PO₄N₄ groups"}, {"frequency_cm-1": 170, "symmetry": "A1 (∥ c)", "relative_intensity": 0, "raman_active": true, "kinetic_energy": "N 54%, O 34%", "motion": "bends C₂H₆PO₄N₄ groups"}, {"frequency_cm-1": 178, "symmetry": "B1 (∥ a)", "relative_intensity": 0, "raman_active": true, "kinetic_energy": "N 50%, O 44%", "motion": "bends C₂H₆PO₄N₄ groups"}, {"frequency_cm-1": 185, "symmetry": "A2", "relative_intensity": null, "raman_active": true, "kinetic_energy": "O 70%", "motion": "bends C₂H₆PO₄N₄ groups"}, {"frequency_cm-1": 195, "symmetry": "B2 (∥ b)", "relative_intensity": 0, "raman_active": true, "kinetic_energy": "O 68%, N 27%", "motion": "bends C₂H₆PO₄N₄ groups"}, {"frequency_cm-1": 230, "symmetry": "B2 (∥ b)", "relative_intensity": 8, "raman_active": true, "kinetic_energy": "O 60%, N 26%", "motion": "bends C₂H₆PO₄N₄ groups"}, {"frequency_cm-1": 236, "symmetry": "B1 (∥ a)", "relative_intensity": 1, "raman_active": true, "kinetic_energy": "O 62%, N 26%", "motion": "bends C₂H₆PO₄N₄ groups"}, {"frequency_cm-1": 237, "symmetry": "A2", "relative_intensity": null, "raman_active": true, "kinetic_energy": "N 44%, O 41%", "motion": "bends C₂H₆PO₄N₄ groups"}, {"frequency_cm-1": 248, "symmetry": "A1 (∥ c)", "relative_intensity": 0, "raman_active": true, "kinetic_energy": "N 44%, O 41%", "motion": "bends C₂H₆PO₄N₄ groups"}, {"frequency_cm-1": 317, "symmetry": "A1 (∥ c)", "relative_intensity": 1, "raman_active": true, "kinetic_energy": "O 59%, N 28%", "motion": "bends C₂H₆PO₄N₄ groups"}, {"frequency_cm-1": 329, "symmetry": "A2", "relative_intensity": null, "raman_active": true, "kinetic_energy": "O 56%, N 31%", "motion": "bends C₂H₆PO₄N₄ groups"}, {"frequency_cm-1": 346, "symmetry": "A1 (∥ c)", "relative_intensity": 0, "raman_active": true, "kinetic_energy": "N 66%, O 27%", "motion": "bends C₂H₆PO₄N₄ groups"}, {"frequency_cm-1": 348, "symmetry": "A2", "relative_intensity": null, "raman_active": true, "kinetic_energy": "N 59%, O 31%", "motion": "bends C₂H₆PO₄N₄ groups"}, {"frequency_cm-1": 385, "symmetry": "B2 (∥ b)", "relative_intensity": 0, "raman_active": true, "kinetic_energy": "O 62%, N 16%", "motion": "bends C₂H₆PO₄N₄ groups"}, {"frequency_cm-1": 397, "symmetry": "A1 (∥ c)", "relative_intensity": 2, "raman_active": true, "kinetic_energy": "O 75%", "motion": "bends C₂H₆PO₄N₄ groups"}, {"frequency_cm-1": 398, "symmetry": "A2", "relative_intensity": null, "raman_active": true, "kinetic_energy": "O 72%", "motion": "bends C₂H₆PO₄N₄ groups"}, {"frequency_cm-1": 402, "symmetry": "B1 (∥ a)", "relative_intensity": 3, "raman_active": true, "kinetic_energy": "O 51%, P 22%, N 18%", "motion": "bends C₂H₆PO₄N₄ groups"}, {"frequency_cm-1": 415, "symmetry": "B1 (∥ a)", "relative_intensity": 0, "raman_active": true, "kinetic_energy": "O 60%, N 20%", "motion": "bends C₂H₆PO₄N₄ groups"}, {"frequency_cm-1": 416, "symmetry": "B2 (∥ b)", "relative_intensity": 5, "raman_active": true, "kinetic_energy": "O 46%, N 26%", "motion": "bends C₂H₆PO₄N₄ groups"}, {"frequency_cm-1": 538, "symmetry": "A2", "relative_intensity": null, "raman_active": true, "kinetic_energy": "O 49%, P 33%", "motion": "bends C₂H₆PO₄N₄ groups"}, {"frequency_cm-1": 544, "symmetry": "A1 (∥ c)", "relative_intensity": 8, "raman_active": true, "kinetic_energy": "O 48%, P 38%", "motion": "bends C₂H₆PO₄N₄ groups"}, {"frequency_cm-1": 553, "symmetry": "B1 (∥ a)", "relative_intensity": 24, "raman_active": true, "kinetic_energy": "P 42%, O 34%", "motion": "bends C₂H₆PO₄N₄ groups"}, {"frequency_cm-1": 558, "symmetry": "B2 (∥ b)", "relative_intensity": 8, "raman_active": true, "kinetic_energy": "P 46%, O 34%", "motion": "bends C₂H₆PO₄N₄ groups"}, {"frequency_cm-1": 590, "symmetry": "A1 (∥ c)", "relative_intensity": 7, "raman_active": true, "kinetic_energy": "N 32%, H 32%, O 24%", "motion": "bends C₂H₆PO₄N₄ groups"}, {"frequency_cm-1": 603, "symmetry": "B2 (∥ b)", "relative_intensity": 0, "raman_active": true, "kinetic_energy": "H 39%, N 23%, O 22%", "motion": "bends C₂H₆PO₄N₄ groups"}, {"frequency_cm-1": 606, "symmetry": "A2", "relative_intensity": null, "raman_active": true, "kinetic_energy": "N 31%, H 28%, O 25%", "motion": "bends C₂H₆PO₄N₄ groups"}, {"frequency_cm-1": 613, "symmetry": "B1 (∥ a)", "relative_intensity": 4, "raman_active": true, "kinetic_energy": "H 28%, N 26%, O 23%", "motion": "bends C₂H₆PO₄N₄ groups"}, {"frequency_cm-1": 615, "symmetry": "A1 (∥ c)", "relative_intensity": 22, "raman_active": true, "kinetic_energy": "H 85%", "motion": "bends C₂H₆PO₄N₄ groups"}, {"frequency_cm-1": 627, "symmetry": "A2", "relative_intensity": null, "raman_active": true, "kinetic_energy": "H 87%", "motion": "bends C₂H₆PO₄N₄ groups"}, {"frequency_cm-1": 650, "symmetry": "B1 (∥ a)", "relative_intensity": 12, "raman_active": true, "kinetic_energy": "H 82%", "motion": "bends C₂H₆PO₄N₄ groups"}, {"frequency_cm-1": 654, "symmetry": "B2 (∥ b)", "relative_intensity": 2, "raman_active": true, "kinetic_energy": "H 72%, N 16%", "motion": "bends C₂H₆PO₄N₄ groups"}, {"frequency_cm-1": 692, "symmetry": "B2 (∥ b)", "relative_intensity": 0, "raman_active": true, "kinetic_energy": "H 78%", "motion": "bends C₂H₆PO₄N₄ groups"}, {"frequency_cm-1": 750, "symmetry": "B1 (∥ a)", "relative_intensity": 0, "raman_active": true, "kinetic_energy": "H 76%", "motion": "bends C₂H₆PO₄N₄ groups"}, {"frequency_cm-1": 750, "symmetry": "A2", "relative_intensity": null, "raman_active": true, "kinetic_energy": "H 53%, C 32%", "motion": "bends C₂H₆PO₄N₄ groups"}, {"frequency_cm-1": 750, "symmetry": "A1 (∥ c)", "relative_intensity": 0, "raman_active": true, "kinetic_energy": "C 59%, H 29%", "motion": "bends C₂H₆PO₄N₄ groups"}, {"frequency_cm-1": 766, "symmetry": "A2", "relative_intensity": null, "raman_active": true, "kinetic_energy": "H 62%, C 31%", "motion": "bends C₂H₆PO₄N₄ groups"}, {"frequency_cm-1": 767, "symmetry": "B1 (∥ a)", "relative_intensity": 3, "raman_active": true, "kinetic_energy": "H 57%, C 36%", "motion": "bends C₂H₆PO₄N₄ groups"}, {"frequency_cm-1": 769, "symmetry": "A1 (∥ c)", "relative_intensity": 1, "raman_active": true, "kinetic_energy": "H 90%", "motion": "bends C₂H₆PO₄N₄ groups"}, {"frequency_cm-1": 784, "symmetry": "B2 (∥ b)", "relative_intensity": 0, "raman_active": true, "kinetic_energy": "C 72%", "motion": "bends C₂H₆PO₄N₄ groups"}, {"frequency_cm-1": 787, "symmetry": "B1 (∥ a)", "relative_intensity": 4, "raman_active": true, "kinetic_energy": "H 56%, C 27%", "motion": "bends C₂H₆PO₄N₄ groups"}, {"frequency_cm-1": 826, "symmetry": "A1 (∥ c)", "relative_intensity": 7, "raman_active": true, "kinetic_energy": "H 72%, C 18%", "motion": "bends C₂H₆PO₄N₄ groups"}, {"frequency_cm-1": 831, "symmetry": "A2", "relative_intensity": null, "raman_active": true, "kinetic_energy": "N 69%", "motion": "stretches P–N symmetrically"}, {"frequency_cm-1": 845, "symmetry": "A2", "relative_intensity": null, "raman_active": true, "kinetic_energy": "H 72%, C 15%", "motion": "bends C₂H₆PO₄N₄ groups"}, {"frequency_cm-1": 845, "symmetry": "A1 (∥ c)", "relative_intensity": 0, "raman_active": true, "kinetic_energy": "N 67%", "motion": "stretches P–N symmetrically"}, {"frequency_cm-1": 851, "symmetry": "B2 (∥ b)", "relative_intensity": 2, "raman_active": true, "kinetic_energy": "H 85%", "motion": "bends C₂H₆PO₄N₄ groups"}, {"frequency_cm-1": 874, "symmetry": "B1 (∥ a)", "relative_intensity": 10, "raman_active": true, "kinetic_energy": "N 64%, P 17%", "motion": "stretches P–N antisymmetrically"}, {"frequency_cm-1": 883, "symmetry": "B2 (∥ b)", "relative_intensity": 2, "raman_active": true, "kinetic_energy": "N 56%, H 20%, P 16%", "motion": "stretches P–N antisymmetrically"}, {"frequency_cm-1": 1055, "symmetry": "B1 (∥ a)", "relative_intensity": 8, "raman_active": true, "kinetic_energy": "N 62%, H 20%", "motion": "stretches C–N symmetrically"}, {"frequency_cm-1": 1055, "symmetry": "A1 (∥ c)", "relative_intensity": 23, "raman_active": true, "kinetic_energy": "O 72%, P 20%", "motion": "stretches P–O symmetrically"}, {"frequency_cm-1": 1057, "symmetry": "B2 (∥ b)", "relative_intensity": 6, "raman_active": true, "kinetic_energy": "N 65%, H 21%", "motion": "stretches C–N symmetrically"}, {"frequency_cm-1": 1062, "symmetry": "A2", "relative_intensity": null, "raman_active": true, "kinetic_energy": "O 51%, N 33%"}, {"frequency_cm-1": 1072, "symmetry": "A1 (∥ c)", "relative_intensity": 6, "raman_active": true, "kinetic_energy": "N 64%, H 20%", "motion": "stretches C–N symmetrically"}, {"frequency_cm-1": 1079, "symmetry": "A2", "relative_intensity": null, "raman_active": true, "kinetic_energy": "N 35%, O 31%, P 18%"}, {"frequency_cm-1": 1119, "symmetry": "B2 (∥ b)", "relative_intensity": 2, "raman_active": true, "kinetic_energy": "H 56%, N 21%, O 20%", "motion": "bends C₂H₆PO₄N₄ groups"}, {"frequency_cm-1": 1122, "symmetry": "B1 (∥ a)", "relative_intensity": 3, "raman_active": true, "kinetic_energy": "H 59%, N 22%, O 15%", "motion": "bends C₂H₆PO₄N₄ groups"}, {"frequency_cm-1": 1137, "symmetry": "A1 (∥ c)", "relative_intensity": 0, "raman_active": true, "kinetic_energy": "H 58%, N 20%, O 18%", "motion": "bends C₂H₆PO₄N₄ groups"}, {"frequency_cm-1": 1143, "symmetry": "A2", "relative_intensity": null, "raman_active": true, "kinetic_energy": "H 62%, N 20%", "motion": "bends C₂H₆PO₄N₄ groups"}, {"frequency_cm-1": 1233, "symmetry": "B2 (∥ b)", "relative_intensity": 29, "raman_active": true, "kinetic_energy": "O 51%, P 43%", "motion": "stretches P–O antisymmetrically"}, {"frequency_cm-1": 1240, "symmetry": "B1 (∥ a)", "relative_intensity": 0, "raman_active": true, "kinetic_energy": "O 51%, P 42%", "motion": "stretches P–O antisymmetrically"}, {"frequency_cm-1": 1415, "symmetry": "A2", "relative_intensity": null, "raman_active": true, "kinetic_energy": "H 57%, N 15%", "motion": "bends C₂H₆PO₄N₄ groups"}, {"frequency_cm-1": 1422, "symmetry": "A1 (∥ c)", "relative_intensity": 0, "raman_active": true, "kinetic_energy": "H 57%, N 19%", "motion": "bends C₂H₆PO₄N₄ groups"}, {"frequency_cm-1": 1442, "symmetry": "B1 (∥ a)", "relative_intensity": 1, "raman_active": true, "kinetic_energy": "H 63%, N 16%", "motion": "bends C₂H₆PO₄N₄ groups"}, {"frequency_cm-1": 1447, "symmetry": "B2 (∥ b)", "relative_intensity": 5, "raman_active": true, "kinetic_energy": "H 63%", "motion": "bends C₂H₆PO₄N₄ groups"}, {"frequency_cm-1": 1453, "symmetry": "B1 (∥ a)", "relative_intensity": 9, "raman_active": true, "kinetic_energy": "C 65%, N 19%", "motion": "stretches C–N antisymmetrically"}, {"frequency_cm-1": 1458, "symmetry": "B2 (∥ b)", "relative_intensity": 71, "raman_active": true, "kinetic_energy": "C 62%, N 20%, H 17%", "motion": "stretches C–N antisymmetrically"}, {"frequency_cm-1": 1492, "symmetry": "A1 (∥ c)", "relative_intensity": 2, "raman_active": true, "kinetic_energy": "C 59%, H 26%", "motion": "stretches C–N antisymmetrically"}, {"frequency_cm-1": 1517, "symmetry": "A2", "relative_intensity": null, "raman_active": true, "kinetic_energy": "C 63%, H 17%, N 17%", "motion": "stretches C–N antisymmetrically"}, {"frequency_cm-1": 1567, "symmetry": "B1 (∥ a)", "relative_intensity": 12, "raman_active": true, "kinetic_energy": "H 70%, C 17%", "motion": "bends C₂H₆PO₄N₄ groups"}, {"frequency_cm-1": 1570, "symmetry": "A2", "relative_intensity": null, "raman_active": true, "kinetic_energy": "H 58%, C 26%", "motion": "bends C₂H₆PO₄N₄ groups"}, {"frequency_cm-1": 1604, "symmetry": "B2 (∥ b)", "relative_intensity": 23, "raman_active": true, "kinetic_energy": "H 72%", "motion": "bends C₂H₆PO₄N₄ groups"}, {"frequency_cm-1": 1608, "symmetry": "A1 (∥ c)", "relative_intensity": 7, "raman_active": true, "kinetic_energy": "H 62%, C 21%", "motion": "bends C₂H₆PO₄N₄ groups"}, {"frequency_cm-1": 1654, "symmetry": "B2 (∥ b)", "relative_intensity": 4, "raman_active": true, "kinetic_energy": "C 50%, H 27%"}, {"frequency_cm-1": 1657, "symmetry": "A1 (∥ c)", "relative_intensity": 22, "raman_active": true, "kinetic_energy": "C 41%, H 36%"}, {"frequency_cm-1": 1690, "symmetry": "A2", "relative_intensity": null, "raman_active": true, "kinetic_energy": "H 46%, C 32%, N 16%"}, {"frequency_cm-1": 1701, "symmetry": "B1 (∥ a)", "relative_intensity": 47, "raman_active": true, "kinetic_energy": "C 45%, H 31%"}, {"frequency_cm-1": 3298, "symmetry": "B2 (∥ b)", "relative_intensity": 100, "raman_active": true, "kinetic_energy": "H 93%", "motion": "stretches N–H"}, {"frequency_cm-1": 3299, "symmetry": "A1 (∥ c)", "relative_intensity": 18, "raman_active": true, "kinetic_energy": "H 93%", "motion": "stretches N–H"}, {"frequency_cm-1": 3302, "symmetry": "B1 (∥ a)", "relative_intensity": 23, "raman_active": true, "kinetic_energy": "H 93%", "motion": "stretches N–H"}, {"frequency_cm-1": 3326, "symmetry": "A2", "relative_intensity": null, "raman_active": true, "kinetic_energy": "H 93%", "motion": "stretches N–H"}, {"frequency_cm-1": 3356, "symmetry": "A2", "relative_intensity": null, "raman_active": true, "kinetic_energy": "H 95%", "motion": "stretches N–H"}, {"frequency_cm-1": 3359, "symmetry": "A1 (∥ c)", "relative_intensity": 0, "raman_active": true, "kinetic_energy": "H 94%", "motion": "stretches N–H"}, {"frequency_cm-1": 3380, "symmetry": "B2 (∥ b)", "relative_intensity": 58, "raman_active": true, "kinetic_energy": "H 95%", "motion": "stretches N–H"}, {"frequency_cm-1": 3385, "symmetry": "B1 (∥ a)", "relative_intensity": 19, "raman_active": true, "kinetic_energy": "H 94%", "motion": "stretches N–H"}, {"frequency_cm-1": 3555, "symmetry": "B1 (∥ a)", "relative_intensity": 23, "raman_active": true, "kinetic_energy": "H 92%", "motion": "stretches N–H"}, {"frequency_cm-1": 3558, "symmetry": "B2 (∥ b)", "relative_intensity": 6, "raman_active": true, "kinetic_energy": "H 91%", "motion": "stretches N–H antisymmetrically"}, {"frequency_cm-1": 3558, "symmetry": "A1 (∥ c)", "relative_intensity": 18, "raman_active": true, "kinetic_energy": "H 92%", "motion": "stretches N–H"}, {"frequency_cm-1": 3562, "symmetry": "A2", "relative_intensity": null, "raman_active": true, "kinetic_energy": "H 91%", "motion": "stretches N–H antisymmetrically"}]}, "ground_state": {"method": "r²SCAN+rVV10", "program": "dft", "energy_above_hull_meV_per_atom": 21, "magnetic_order": "none"}, "notes_on_the_results": {"notes": ["The Born charges, as means over directions and each element's atoms, are 1.32 for Rb, 1.87 for C, 3.18 for P, −1.49 for O, −1.31 for N and 0.49 for H. A line's dipole needn't follow from the mean Born charges, since their principal values run from 0.32 to 2.97 for C, from 2.64 to 3.83 for P, from −2.31 to −0.73 for O, from −2.61 to −0.66 for N and from 0.11 to 1.10 for H."]}, "run_times": {"this_property": ["r²SCAN+rVV10 finite-difference Γ-point phonons with their ground state (36 atoms, 3×3×3 k-mesh): 3.8 min on 16 vCPUs (AMD EPYC).", "r²SCAN DFPT permittivity and Born charges with their ground state (36 atoms, 3×3×3 k-mesh, further k-points of its own for the field's response): 16 s on 16 vCPUs (AMD EPYC).", "Together these used 64 vCPU-minutes."]}}